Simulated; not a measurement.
{"formula": "RhZn15", "space_group": "P-6m2", "property": "orbital make-up of the electronic states", "method": {"name": "r²SCAN, with Löwdin's projections of the states", "program": "our DFT code", "known_error": "In our tests on 61 crystals, our DFT code and VASP agreed within 0.05 eV on a centre and 1 point on a share nine times in ten, but another choice of orbitals often changes a share by 10 to 60% of itself, and typically moves a centre by 0.1 eV, or by 0.3 for an early metal's d and 0.7 for a metal's p."}, "notes": ["Our DFT code projects the states on free atoms' orbitals, made orthogonal by Löwdin's method, and our own script averages over energy, so counts and shares are approximate.", "A shell's centre is the mean energy of the middle 80% of its filled states, over all its element's atoms, and its marks are the means around their 10% and 90% points. Its count includes its share of the bonds, so a formally empty shell has one too.", "In our tests against measurement (in arXiv:1505.05245 and arXiv:2007.11150), r²SCAN put the d states of Zn and Cd 1.6 to 3.2 eV too high.", "Energies are from the Fermi level, and states are counted down to −12 eV, or −17 for Zn 3d. A shell may have gaps between its marks, so its centre is a mean and needn't be a level. Weight in a distant band can pull a mark far out, and the centre too.", "Densities of states are of both spins, and are converged to about 5%, except beside narrow peaks and in dips. Those at the Fermi level are averaged over about 0.1 eV, so beside a steep edge they take in its tail."], "caution": "Some of these results are doubtful; see the notes after them.", "values": {"filled_shells": {"Rh 4d": {"electrons_per_atom": 8.9, "centre_eV": -2.43, "lower_mark_eV": -4.8, "upper_mark_eV": -0.9}, "Zn 3d": {"electrons_per_atom": 10.0, "centre_eV": -7.95, "lower_mark_eV": -8.7, "upper_mark_eV": -7.3}}, "states_at_the_fermi_level_per_eV_per_atom": 0.2, "mean_states_per_eV_per_atom_in_ranges_from_the_fermi_level": {"−1.5 to 0 eV": 0.32, "−0.3 to 0 eV": 0.25, "0 to 0.3 eV": 0.19, "0 to 1.5 eV": 0.21}, "shares_at_the_fermi_level_percent": {"Rh 4d": 11, "Zn 3d": 2, "the rest": 86}, "states_at_the_fermi_level_per_eV_per_atom_of_its_element": {"Rh 4d": 0.35, "Zn 3d": 0.005}}, "structure": {"cell": {"a": 5.468, "c": 8.575}, "sites": [["Rh", "1a", 0, 0, 0], ["Zn", "1b", 0, 0, 0.5], ["Zn", "2h", "1/3", "2/3", 0.2558], ["Zn", "3j", 0.4977, 0.5023, 0], ["Zn", "3k", 0.5016, 0.4984, 0.5], ["Zn", "6n", 0.8345, 0.1655, 0.2475]], "relaxed_in": "r²SCAN", "starting_structure": "a calculated one from the Alexandria database"}, "ground_state": {"method": "r²SCAN", "program": "our DFT code", "energy_above_hull_meV_per_atom": 18, "magnetic_order": "none"}, "notes_on_the_results": {"notes": ["Within 1.5 eV of the Fermi level the density of states, per eV and atom and averaged over about 0.1 eV, is highest (0.40) at −1.05 eV. It stays above half of that from −1.58 to +0.08 eV, which reaches beyond those 1.5 eV. Within 1.5 eV of the Fermi level it is lowest (0.18) at +0.40 eV.", "The rest of the states lies in shells that aren't named, such as most elements' outer s, or in no orbital, as between the atoms. At the Fermi level it is so large that the named shells are a poor description. Most metals' empty p shells aren't projected on, so their neighbours' counts and shares take in part of that weight."]}, "run_times": {"this_property": ["Our DFT code, r²SCAN single point with density of states (16 atoms, 256 k-points, 1,568-point k-mesh for the density of states): 34 s on 16 vCPUs (AMD EPYC)."]}}